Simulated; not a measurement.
{"formula": "Ba2Au4InBi3", "space_group": "P-4m2", "property": "electric field gradients and quadrupole couplings", "method": {"name": "r²SCAN+rVV10", "program": "dft", "known_error": "These runs use's own PAW data, which differ from the ground state's."}, "notes": ["Spin–orbit coupling is left out, which can move the gradients at and beside Au, In and Bi. In our tests it moved some heavy elements' by next to nothing, and Bi's in Bi₂Se₃ by over half."], "caution": "Some of these results are doubtful; see the notes after them.", "values": {"sites": {"Ba": {"Vzz_1e21_V_per_m2": -2.05, "asymmetry": 0.35, "isotope": "137Ba", "quadrupole_coupling_size_MHz": 11.7, "highest_NQR_line_MHz": 5.97}, "Au1": {"Vzz_1e21_V_per_m2": -7.34, "asymmetry": 0.0, "isotope": "197Au", "quadrupole_coupling_size_MHz": 97.1, "highest_NQR_line_MHz": 48.5}, "Au2": {"Vzz_1e21_V_per_m2": -5.74, "asymmetry": 0.0, "isotope": "197Au", "quadrupole_coupling_size_MHz": 76.0, "highest_NQR_line_MHz": 38.0}, "Au3": {"Vzz_1e21_V_per_m2": -2.31, "asymmetry": 0.83, "isotope": "197Au", "quadrupole_coupling_size_MHz": 30.5, "highest_NQR_line_MHz": 16.9}, "In": {"Vzz_1e21_V_per_m2": -7.47, "asymmetry": 0.0, "isotope": "115In", "quadrupole_coupling_size_MHz": 139, "highest_NQR_line_MHz": 23.2}, "Bi1": {"Vzz_1e21_V_per_m2": -44.0, "asymmetry": 0.0, "Vzz_axis": "along c", "isotope": "209Bi", "quadrupole_coupling_size_MHz": 448, "highest_NQR_line_MHz": 74.7}, "Bi2": {"Vzz_1e21_V_per_m2": 11.1, "asymmetry": 0.04, "Vzz_axis": "along c (towards a neighbouring Au)", "isotope": "209Bi", "quadrupole_coupling_size_MHz": 114, "highest_NQR_line_MHz": 19.0}}}, "structure": {"cell": {"a": 4.951, "c": 11.356}, "sites": [["Ba", "2g", 0, 0.5, 0.2371], ["Au", "1a", 0, 0, 0], ["Au", "1b", 0.5, 0.5, 0], ["Au", "2g", 0, 0.5, 0.6248], ["In", "1c", 0.5, 0.5, 0.5], ["Bi", "1d", 0, 0, 0.5], ["Bi", "2g", 0, 0.5, 0.8701]], "relaxed_in": "r²SCAN+rVV10", "starting_structure": "a calculated one from the Alexandria database"}, "ground_state": {"method": "r²SCAN+rVV10", "program": "dft", "energy_above_hull_meV_per_atom": 42, "magnetic_order": "none"}, "notes_on_the_results": {"notes": ["The gradients are for atoms at rest. Vzz is the tensor's principal value of largest size. A coupling is the size of eQVzz/h, for the isotope's tabulated quadrupole moment Q (Stone, IAEA, INDC(NDS)-0833, 2021, and for Bi arXiv:2503.19488). A site's number counts its element's sites in the structure's order.", "At Bi2, a coarser mesh of k-points changes the gradient by 6%.", "By Löwdin's projections in the DFT code, Bi1's p orbital along the axis of Vzz holds 1.28 electrons, and the two across it 1.04 each on average; Bi2's p orbital along the axis of Vzz holds 1.17 electrons, and the two across it 1.21 each on average. These counts move charge from anions to cations, so they compare only between sites with like neighbours, and to about 0.03 electron. In our tests such counts followed large changes of a gradient, but not always those of about 10%.", "The gradient at Au1, Au2 and Au3 is less sure than the known error says. Those of linear gold(I) were 11 to 38% too small, and those of square-planar gold(III) up to 1.9 mm/s off, most of all where the measured one is near zero.", "At Ba, Au1, Au2, Au3 and In, a coarser mesh of k-points may change the gradient by up to a quarter, or by 0.04 × 10²¹ V/m² where it is small.", "Where the asymmetry is near 1, Vzz's sign and axis say little."]}, "run_times": {"this_property": ["r²SCAN+rVV10 single point with electric field gradients (10 atoms, 1,440 k-points): 8.7 min on 4 vCPUs (Intel Xeon).", "r²SCAN+rVV10 single point with electric field gradients on a coarser k-mesh as a check (10 atoms, 648 k-points): 82 s on 4 vCPUs (Intel Xeon).", "r²SCAN+rVV10 single point (10 atoms, 294 k-points): 56 s on 4 vCPUs (AMD EPYC).", "Together these used 44 vCPU-minutes."]}}